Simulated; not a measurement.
{"formula": "Ta6CrRu3", "space_group": "P2_1/m", "property": "Mössbauer parameters", "of": {"nucleus": "99Ru"}, "method": {"name": "r²SCAN", "program": "dft", "known_error": "In our tests its isomer shifts missed 11 measured ones by 0.06 mm/s on average, of a range of 1.9."}, "notes": ["The parameters are for atoms at rest. Velocities are for the γ ray of 89.4 keV. The coupling is eQVzz, for the excited level's tabulated quadrupole moment Q of +231 mb (Stone, IAEA, INDC(NDS)-0833, 2021). A site's number counts its element's sites in the structure's order.", "The isomer shift is against Ru metal, from the density at the nucleus by a straight line that is fitted to the measured shifts of 11 sites. Four of those are complex ions, which we calculated in salts of our own choice. We haven't compared this nucleus's calculated couplings with measured ones.", "Spin–orbit coupling is left out, which can move the gradients at and beside Ta. In our tests it moved some heavy elements' by next to nothing, and Bi's in Bi₂Se₃ by over half.", "The remaining notes are on the crystal's structure and ground state.", "r²SCAN puts the magnetic metals Cr, Fe and Co too low in energy beside many of their compounds, so one that has been made can seem unstable, most of all where that element is among its competing phases."], "values": {"sites": {"Ru1": {"isomer_shift_mm_per_s": 0.0, "quadrupole_coupling_mm_per_s": -0.15, "Vzz_1e21_V_per_m2": -1.95, "asymmetry": 0.22, "Vzz_axis": "at 56° to its shortest bond (to Ta)"}, "Ru2": {"isomer_shift_mm_per_s": 0.0, "quadrupole_coupling_mm_per_s": -0.1, "Vzz_1e21_V_per_m2": -1.27, "asymmetry": 0.07, "Vzz_axis": "at 85° to its shortest bond (to Ta)"}, "Ru3": {"isomer_shift_mm_per_s": -0.01, "quadrupole_coupling_mm_per_s": -0.44, "Vzz_1e21_V_per_m2": -5.66, "asymmetry": 0.05, "Vzz_axis": "at 57° to its shortest bond (to Ta)"}}, "mean_isomer_shift_mm_per_s": 0.0}, "structure": {"cell": {"a": 7.769, "b": 4.464, "c": 9.501, "beta": 105.58}, "sites": [["Ta", "2e", 0.0481, 0.25, 0.3985], ["Ta", "2e", 0.26, 0.25, 0.9998], ["Ta", "2e", 0.349, 0.25, 0.301], ["Ta", "2e", 0.448, 0.25, 0.6046], ["Ta", "2e", 0.645, 0.25, 0.1925], ["Ta", "2e", 0.8481, 0.25, 0.8042], ["Cr", "2e", 0.5479, 0.25, 0.9005], ["Ru", "2e", 0.1467, 0.25, 0.7011], ["Ru", "2e", 0.7574, 0.25, 0.4968], ["Ru", "2e", 0.9478, 0.25, 0.0991]], "relaxed_in": "r²SCAN", "starting_structure": "a calculated one from the Alexandria database"}, "ground_state": {"method": "r²SCAN", "program": "dft", "energy_above_hull_meV_per_atom": 27, "magnetic_order": "none"}, "notes_on_the_results": {"notes": ["At Ru1, a coarser mesh of k-points changes the quadrupole coupling by 0.02 mm/s.", "At Ru2, a coarser mesh of k-points changes the quadrupole coupling by 0.01 mm/s.", "By Löwdin's projections, Ru1's d orbitals hold 7.34 electrons, and dxy + dx²−y² − (dxz + dyz)/2 − dz² is +0.02, with z along the axis of Vzz; Ru2's d orbitals hold 7.28 electrons, and dxy + dx²−y² − (dxz + dyz)/2 − dz² is −0.01, with z along the axis of Vzz; Ru3's d orbitals hold 7.33 electrons, and dxy + dx²−y² − (dxz + dyz)/2 − dz² is +0.02, with z along the axis of Vzz. These counts move charge from anions to cations, so they compare only between sites with like neighbours, and to about 0.03 electron. A positive imbalance makes Vzz more positive, but uneven p orbitals, which aren't counted, often outweigh it."]}, "run_times": {"this_property": ["r²SCAN single point with electric field gradients, 2 runs (20 atoms): 32 s (280 k-points) and 64 s (576 k-points) on 16 vCPUs (Intel Xeon).", "r²SCAN single point (20 atoms, 280 k-points): 35 s on 16 vCPUs (Intel Xeon).", "Together these used 35 vCPU-minutes."]}}